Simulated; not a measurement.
{"formula": "Sc2Zn2In", "space_group": "Cmmm", "property": "magnetic ground state among collinear orders", "method": {"name": "r²SCAN", "program": "dft", "known_error": "On metals with no moment on V to Ni or in an f shell in our tests, it told rightly whether a magnet has a net moment or is an antiferromagnet in 4 of 7, gave moments to 7 of 18 that have no magnetic order, and made weak magnets' moments several times too large. Its competing phases and elements may have used any of our builds. Put on one zero, their energies agreed within 0.13 meV per atom in nine of ten, but about one magnetic run in fifty ended in another state."}, "caution": "Some of these results are doubtful; see the notes after them.", "values": {"magnetic_order": "none", "kind_of_order_is_decided_in_this_method": true, "net_moment_μB_per_formula_unit": 0.0}, "structure": {"cell": {"a": 4.289, "b": 13.62, "c": 3.288}, "sites": [["Sc", "4i", 0, 0.1223, 0], ["Zn", "4j", 0, 0.2962, 0.5], ["In", "2c", 0.5, 0, 0.5]], "relaxed_in": "r²SCAN", "starting_structure": "a calculated one from the Alexandria database"}, "ground_state": {"method": "r²SCAN", "program": "dft", "energy_above_hull_meV_per_atom": 13}, "notes_on_the_results": {"notes": ["Learned potentials relaxed some other structures of this formula and put them higher, and DFT didn't calculate them, so one may still be lower.", "No lower state came from starting with parallel or opposed spins."]}}